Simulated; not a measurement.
{"formula": "Hf2ZrTiN4", "space_group": "P2/m", "property": "relaxed structure and formation energy", "method": {"name": "r²SCAN", "program": "dft", "known_error": "On compounds other than oxides and halides in our tests, it missed measured formation enthalpies by 0.06 eV per atom and volumes by 1.6% on average. Its competing phases and elements may have used any of our builds. Put on one zero, their energies agreed within 0.13 meV per atom in nine of ten, but about one magnetic run in fifty ended in another state."}, "notes": ["A learned potential took the relaxation's first steps, and DFT finished it. No distortion of lower symmetry was looked for, except any that an order of spins or orbitals brings, so the crystal may be unstable against one.", "The values with spin–orbit coupling rest on a further run, with no atom moved. All the others leave it out.", "The hull is built from a list of measured and predicted phases of these elements, in the same method. Most of those were relaxed by a learned potential and then loosely by DFT, which in a few left the potential's cell as it was.", "In our tests the cohesive energies of 22 transition metals missed by 0.4 eV per atom on average, and a compound carries its elements' errors in proportion.", "The states at the Fermi level are averaged over about 0.1 eV.", "A label such as Hf1 counts that element's sites, in the structure's order.", "Our list of phases has no other structure of this formula, so none was compared.", "This is the lowest state found from ten collinear starts."], "values": {"formation_energy_eV_per_atom": -1.887, "energy_above_hull_meV_per_atom": 63, "cohesive_energy_eV_per_atom": 7.17, "band_gap_eV": 0.0, "states_at_fermi_level_per_eV_per_atom": 0.35, "unenhanced_sommerfeld_coefficient_mJ_per_K2_per_mol_of_atoms": 0.83, "density_g_per_cm3": 10.17, "volume_Å3_per_atom": 11.27, "magnetic_order": "none", "formation_energy_with_spin_orbit_eV_per_atom": -1.885, "band_gap_with_spin_orbit_eV": 0.0, "states_at_fermi_level_with_spin_orbit_per_eV_per_atom": 0.35, "dimensions_of_bonding": 3, "is_polar": false, "nearest_neighbours_Å": {"Hf–N": 2.22, "Ti–N": 2.23, "Zr–N": 2.26}, "neighbours": {"Hf1": "6 N (2 at 2.25 and 4 at 2.26 Å), 2 Ti at 3.17 Å, 4 Zr at 3.17 Å and 6 Hf at 3.17 Å [HfN₆ octahedron]", "Hf2": "6 N at 2.22 Å, 2 Zr at 3.17 Å, 4 Ti at 3.17 Å and 6 Hf at 3.17 Å [HfN₆ octahedron]", "Zr": "6 N (2 at 2.26 and 4 at 2.27 Å), 6 Hf at 3.17 Å, 4 Ti at 3.17 Å and 2 Zr at 3.17 Å [ZrN₆ octahedron]", "Ti": "6 N at 2.23 Å, 6 Hf at 3.17 Å, 4 Zr at 3.17 Å and 2 Ti at 3.17 Å [TiN₆ octahedron]", "N1": "3 Hf (2 at 2.22 and 1 at 2.25 Å), 1 Ti at 2.23 Å and 2 Zr at 2.27 Å", "N2": "3 Hf (1 at 2.22 and 2 at 2.26 Å), 2 Ti at 2.23 Å and 1 Zr at 2.26 Å"}, "lowest_mixture_of_other_formulas": [{"formula": "HfZrN2", "space_group": "P6_3/mmc", "share_of_atoms": 0.5, "formation_energy_eV_per_atom": -1.97, "structure_is_from": "Alexandria"}, {"formula": "HfN", "space_group": "P6_3/mmc", "share_of_atoms": 0.25, "formation_energy_eV_per_atom": -1.918, "structure_is_from": "OQMD"}, {"formula": "TiN", "space_group": "Fm-3m", "share_of_atoms": 0.25, "formation_energy_eV_per_atom": -1.943, "structure_is_from": "the Materials Project"}], "energy_above_that_mixture_meV_per_atom": 63}, "structure": {"cell": {"a": 5.484, "b": 3.175, "c": 5.491, "beta": 109.47}, "sites": [["Hf", "1a", 0, 0, 0], ["Hf", "1f", 0, 0.5, 0.5], ["Zr", "1e", 0.5, 0.5, 0], ["Ti", "1g", 0.5, 0, 0.5], ["N", "2m", 0.2455, 0, 0.7428], ["N", "2n", 0.2503, 0.5, 0.2557]], "relaxed_in": "r²SCAN", "before_relaxation": {"source": "a calculated one from the Alexandria database", "space_group": "P2/m", "cell": {"a": 5.515, "b": 3.179, "c": 5.522, "beta": 109.4}, "sites": [["Hf", "1a", 0, 0, 0], ["Hf", "1f", 0, 0.5, 0.5], ["Zr", "1e", 0.5, 0.5, 0], ["Ti", "1g", 0.5, 0, 0.5], ["N", "2m", 0.2432, 0, 0.7415], ["N", "2n", 0.2485, 0.5, 0.2558]]}}, "notes_on_the_results": {"notes": ["Through its 6 N, Hf1 shares edges with 6 Hf, 4 Zr and 2 Ti, and corners with 6 Ti. Through its 6 N, Hf2 shares edges with 6 Hf, 2 Zr and 4 Ti, and corners with 6 Zr. Through its 6 N, Zr shares edges with 6 Hf, 2 Zr and 4 Ti, and corners with 6 Hf. Through its 6 N, Ti shares edges with 6 Hf, 4 Zr and 2 Ti, and corners with 6 Hf.", "The formation energy is relative to hcp Hf, ω-Zr (lower in r²SCAN than its usual form), ω-Ti (lower in r²SCAN than its usual form) and N₂ molecules.", "The HfN in the mixture lies 39 meV per atom below a measured form, which is in space group Fm-3m (COD 1539063)."]}, "run_times": {"relaxation_and_ground_state": ["The learned potential PET-MAD, first guess at the structure, which DFT may not use (8 atoms): 14 s on 4 vCPUs (AMD EPYC).", "r²SCAN single point, 8 runs (8 atoms): from 11 s (336 k-points, light settings) to 23 s (336 k-points, spin-polarised, light settings) on 4 vCPUs (AMD EPYC), summing to 2.1 min.", "r²SCAN single point, 10 runs: from 11 s (8 atoms, 960 k-points) to 46 s (16 atoms, 480 k-points, spin-polarised) on 16 vCPUs (AMD EPYC), summing to 3.8 min.", "r²SCAN relaxation, 3 runs (5 steps): from 8 s (8 atoms, 420 k-points) to 26 s (16 atoms, 480 k-points) on 16 vCPUs (AMD EPYC), summing to 53 s.", "r²SCAN single point with band energies (8 atoms, 432 k-points, bands at 690 k-points): 12 s on 16 vCPUs (AMD EPYC).", "r²SCAN single point with density of states (8 atoms, 250 k-points, 2,000-point k-mesh for the density of states): 11 s on 16 vCPUs (AMD EPYC).", "r²SCAN+SOC single point with density of states (8 atoms, 250 k-points, 2,000-point k-mesh for the density of states): 32 s on 16 vCPUs (AMD EPYC).", "Together these used 98 vCPU-minutes."]}}